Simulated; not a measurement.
{"formula": "Ag2AuZn7", "space_group": "Cm", "property": "plasma frequency and Fermi velocity", "method": {"name": "r²SCAN", "program": "The DFT code and BoltzTraP2 26.3.1", "known_error": "In our tests on 28 metals, its plasma frequencies missed the measured ones by 13% in the median and were mostly too high, most of all in the magnets Fe and FeSn, at 1.7 and 2.6 times the measured."}, "notes": ["BoltzTraP2 interpolated the bands from 2886 irreducible k-points. The sums over the Fermi surface are at 300 K, without spin–orbit coupling. The plasma frequency is Drude's, unscreened. All electrons are taken to have one mean free path λ, which isn't calculated. Correlations that make electrons heavier are left out."], "structure": {"cell": {"a": 8.337, "b": 4.246, "c": 9.528, "beta": 110.99}, "sites": [["Ag", "2a", 0, 0, 0], ["Ag", "2a", 0.0245, 0, 0.318], ["Au", "2a", 0.0325, 0, 0.6374], ["Zn", "2a", 0.2779, 0, 0.9262], ["Zn", "2a", 0.3173, 0, 0.5467], ["Zn", "2a", 0.3228, 0, 0.2531], ["Zn", "2a", 0.5221, 0, 0.8211], ["Zn", "2a", 0.7245, 0, 0.0888], ["Zn", "2a", 0.7258, 0, 0.3749], ["Zn", "2a", 0.7479, 0, 0.6965]], "relaxed_in": "r²SCAN", "starting_structure": "a calculated one from the Alexandria database"}, "values": {"plasma_frequency_eV": 7.18, "rms_fermi_velocity_1e5_m_per_s": 11.2, "resistivity_times_mean_free_path_1e-16_ohm_m2": 11.1, "lowest_plasma_frequency_eV": 6.82, "highest_plasma_frequency_eV": 7.63, "resistivity_times_mean_free_path_along_best_axis_1e-16_ohm_m2": 9.99, "resistivity_times_mean_free_path_along_worst_axis_1e-16_ohm_m2": 12.1}, "ground_state": {"method": "r²SCAN", "program": "dft", "energy_above_hull_meV_per_atom": 68, "magnetic_order": "none"}, "notes_on_the_results": {"notes": ["The plasma frequency is 7.63 eV along b, 7.07 at 8° from [10−1] and 6.82 along [101], with a root mean square of 7.18. On their own k-mesh, these sums have 0.25 states per eV and atom at the Fermi level.", "The resistivity times λ is 9.99 × 10⁻¹⁶ Ω m² along b, 11.3 at 6° from [10−1] and 12.1 at 2° from [101], with a harmonic mean of 11.1."]}, "run_times": {"this_property": ["r²SCAN single point with band energies, 11 runs (10 atoms, 288 k-points): from 17 s (bands at 320 k-points) to 48 s (bands at 721 k-points) on 16 vCPUs (AMD EPYC), summing to 6.3 min.", "BoltzTraP2, band interpolation and Boltzmann transport, 4 runs (10 atoms, 7 bands): from 10 s (418 irreducible k-points) to 52 s (2,886 irreducible k-points) on 4 vCPUs (AMD EPYC), summing to 88 s.", "Together these used 1.8 vCPU-hours."]}}